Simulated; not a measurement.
{"formula": "FeNi3Pt4", "space_group": "I4/mmm", "property": "relaxed structure and formation energy", "method": {"name": "r²SCAN", "program": "our DFT code", "known_error": "On magnetic metals in our tests, it missed measured formation enthalpies by 0.08 eV per atom and volumes by 2% on average. Its competing phases and elements may have used one too. Put on one zero, their energies agreed within 0.13 meV per atom in nine of ten, but about one magnetic run in fifty ended in another state."}, "notes": ["A learned potential took the relaxation's first steps, and DFT finished it. No distortion of lower symmetry was looked for, except any that an order of spins or orbitals brings, so the crystal may be unstable against one.", "The values with spin–orbit coupling rest on a further run, with no atom moved and the spins started along c. All the others leave it out. In our tests on six compounds, our DFT code and VASP differed by 0.01 eV per atom on average in the coupling's effect on the formation energy.", "The hull is built from a list of measured and predicted phases of these elements, in the same method. Most of those were relaxed by a learned potential and then loosely by DFT, which in a few left the potential's cell as it was.", "In our tests the cohesive energies of 22 transition metals missed by 0.4 eV per atom on average, and a compound carries its elements' errors in proportion.", "The states at the Fermi level are averaged over about 0.1 eV.", "A label such as Ni1 counts that element's sites, in the structure's order.", "The formation energy is relative to ferromagnetic bcc Fe, ferromagnetic fcc Ni and fcc Pt.", "Our list of phases has no other structure of this formula, so none was compared.", "r²SCAN puts the magnetic metals Cr, Fe and Co too low in energy beside many of their compounds, so one that has been made can seem unstable, most of all where that element is among its competing phases. In our tests, the formation energies of CoSb, Co₂P, Zr₂Co, HfCo₂, FeGe, FeSi and Cr₃Si lay about 0.1 to 0.2 eV per atom above measured ones, but those of Pt's alloys with Cr or Fe (CrPt₃, FePt, FePt₃ and Fe₃Pt) lay about as far below.", "r²SCAN can give a metal moments that are too large, or that the real one lacks, and can choose the wrong order."], "structure": {"cell": {"a": 3.839, "c": 14.447}, "sites": [["Fe", "2a", 0, 0, 0], ["Ni", "2b", 0, 0, 0.5], ["Ni", "4e", 0, 0, 0.2515], ["Pt", "8g", 0, 0.5, 0.1248]], "relaxed_in": "r²SCAN", "before_relaxation": {"source": "a calculated one from the Alexandria database", "space_group": "I4/mmm", "cell": {"a": 3.858, "c": 14.652}, "sites": [["Fe", "2a", 0, 0, 0], ["Ni", "2b", 0, 0, 0.5], ["Ni", "4e", 0, 0, 0.2518], ["Pt", "8g", 0, 0.5, 0.1246]]}}, "values": {"formation_energy_eV_per_atom": -0.219, "energy_above_hull_meV_per_atom": 0, "cohesive_energy_eV_per_atom": 5.39, "band_gap_eV": 0.0, "states_at_fermi_level_per_eV_per_atom": 0.87, "unenhanced_sommerfeld_coefficient_mJ_per_K2_per_mol_of_atoms": 2.05, "density_g_per_cm3": 15.79, "volume_Å3_per_atom": 13.31, "magnetic_order": "ferromagnetic", "kind_of_order_is_decided_in_this_method": true, "net_moment_μB_per_formula_unit": 7.76, "formation_energy_with_spin_orbit_eV_per_atom": -0.208, "band_gap_with_spin_orbit_eV": 0.0, "states_at_fermi_level_with_spin_orbit_per_eV_per_atom": 0.84, "dimensions_of_bonding": 3, "is_polar": false, "nearest_neighbours_Å": {"Ni–Pt": 2.62, "Fe–Pt": 2.63}, "neighbours": {"Fe": "8 Pt at 2.63 Å and 4 Ni at 2.71 Å [cuboctahedron]", "Ni1": "8 Pt at 2.63 Å and 4 Fe at 2.71 Å [cuboctahedron]", "Ni2": "8 Pt (4 at 2.62 and 4 at 2.65 Å) and 4 Ni at 2.72 Å [cuboctahedron]", "Pt": "6 Ni (2 at 2.62, 2 at 2.63 and 2 at 2.65 Å), 2 Fe at 2.63 Å and 4 Pt at 2.71 Å [cuboctahedron]"}, "shortest_distances_of_other_pairs_Å": {"Fe–Fe": 3.84}, "lowest_mixture_of_other_formulas": [{"formula": "FeNi5Pt6", "space_group": "Cmmm", "share_of_atoms": 0.75, "formation_energy_eV_per_atom": -0.191, "structure_is_from": "OQMD"}, {"formula": "FeNiPt2", "space_group": "P4/mmm", "share_of_atoms": 0.25, "formation_energy_eV_per_atom": -0.305, "structure_is_from": "the Materials Project"}], "energy_above_that_mixture_meV_per_atom": 0}, "notes_on_the_results": {"notes": ["The relaxed crystal is itself among the listed phases, one from Alexandria."]}, "run_times": {"relaxation_and_ground_state": ["The learned potential PET-OMat, first guess at the structure, which DFT may not use (8 atoms): 8 s on 4 vCPUs (Intel Xeon).", "Our DFT code, r²SCAN single point, 7 runs (8 atoms): from 11 s (400 k-points, light settings) to 30 s (800 k-points, spin-polarised) on 4 vCPUs (AMD EPYC), summing to 1.9 min.", "Our DFT code, r²SCAN single point, 3 runs (16 atoms, spin-polarised): from 13 s (400 k-points) to 34 s (288 k-points, light settings) on 16 vCPUs (AMD EPYC), summing to 61 s.", "Our DFT code, r²SCAN relaxation, 3 runs (spin-polarised): from 11 s (8 atoms, 400 k-points, 5 steps) to 21 s (16 atoms, 400 k-points, 4 steps) on 16 vCPUs (AMD EPYC), summing to 48 s.", "Our DFT code, r²SCAN single point, with its SCF unconverged (16 atoms, 196 k-points, spin-polarised, light settings): 6.0 min on 4 vCPUs (AMD EPYC).", "Our DFT code, r²SCAN single point, 2 runs (spin-polarised, light settings): 46 s (32 atoms, 98 k-points) and 2.8 min (16 atoms, 196 k-points) on 16 vCPUs (AMD EPYC).", "Our DFT code, r²SCAN single point with band energies (8 atoms, 800 k-points, bands at 184 k-points, spin-polarised): 19 s on 16 vCPUs (AMD EPYC).", "Our DFT code, r²SCAN single point with density of states (8 atoms, 243 k-points, 1,944-point k-mesh for the density of states, spin-polarised): 13 s on 16 vCPUs (AMD EPYC).", "Our DFT code, r²SCAN+SOC single point with density of states (8 atoms, 243 k-points, 1,944-point k-mesh for the density of states): 1.7 min on 16 vCPUs (AMD EPYC).", "Together these used 2.6 vCPU-hours."]}}